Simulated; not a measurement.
{"formula": "Rb2Na2PuSe4", "space_group": "C2/m", "property": "effective masses", "method": {"name": "r²SCAN+rVV10 without spin–orbit coupling or phonons, as the bare bands' conductivity masses, averaged over each edge's carriers at 300 K", "program": "The DFT code and BoltzTraP2 26.3.1"}, "notes": ["A carrier's mass is the harmonic mean over directions.", "The distance to the next band is the least at one k-point, among the states within 0.1 eV of the edge.", "The masses are averaged over magnetic domains.", "The moments are held in their order, which a real crystal may have lost at 300 K. Another order, even of nearly the same energy, can halve or double a heavy mass.", "In reality an actinide's 5f bands are much changed by spin–orbit coupling and by correlation, which are left out, so the figures for any edge that is made of them are only a rough guide.", "The remaining notes are on the crystal's structure and ground state.", "A partly filled 5f shell has several states in r²SCAN, and a calculation can end in one that is up to 0.1 eV per atom above the lowest, with another gap and another ranking of the magnetic orders.", "r²SCAN puts the filled 5f levels of plutonium too high and the empty ones too low, so the real gap may be much wider than r²SCAN's.", "With spin–orbit coupling a gap in r²SCAN+rVV10 is usually too narrow, so it needn't be nearer the real one than the gap without.", "r²SCAN+rVV10 can choose the wrong magnetic order, or give one to a crystal that really has none."], "caution": "Some of these results are doubtful; see the notes after them.", "values": {"electron_mass_mₑ": 17, "electron_masses_by_direction_mₑ": {"along b": 13, "at 3° from the normal to the bc plane": 13, "at 3° from c": 41}, "electron_density_of_states_mass_mₑ": 9.3, "effective_density_of_conduction_states_at_300_K_per_cm3": 7.1e+20, "distance_to_the_next_conduction_band_of_its_spin_eV": 0.05, "hole_mass_mₑ": 5.4, "hole_masses_by_direction_mₑ": {"at 5° from a": 3.0, "along b": 5.1, "at 5° from the normal to the ab plane": 34}, "hole_density_of_states_mass_mₑ": 7.1, "effective_density_of_valence_states_at_300_K_per_cm3": 4.7e+20, "distance_to_the_next_valence_band_of_its_spin_eV": 0.04}, "structure": {"cell": {"a": 16.263, "b": 4.414, "c": 8.059, "beta": 111.28}, "sites": [["Rb", "4i", 0.1359, 0, 0.5585], ["Na", "4i", 0.3203, 0, 0.0253], ["Pu", "2a", 0, 0, 0], ["Se", "4i", 0.1872, 0, 0.1829], ["Se", "4i", 0.4956, 0, 0.2324]], "relaxed_in": "r²SCAN+rVV10", "starting_structure": "a calculated one from the Alexandria database"}, "ground_state": {"method": "r²SCAN+rVV10", "program": "dft", "energy_above_hull_meV_per_atom": 53, "magnetic_order": "antiferromagnetic"}, "notes_on_the_results": {"notes": ["HSE06 puts a band edge in another valley, so the masses may differ from these.", "The gap of these bands, 0.75 eV, is well under HSE06's, 1.44, so their edges may be other states than the real ones, or have other shapes.", "The magnetic cell is twice as large as the crystal's primitive cell. That folds the bands, so the next band can be the same one, brought from another wavevector.", "The remaining notes are on the crystal's structure and ground state.", "The ground state's moments on plutonium are the spins alone, without the orbital moments that spin–orbit coupling brings. The real moments on plutonium, and their order, may be quite different, or they may vanish."], "on_the_method": {"known_error": "We have no test on magnets or on bands as narrow as its electrons' and holes', whose masses depend strongly on the functional, and whose real carriers often hop as small polarons."}}, "run_times": {"this_property": ["r²SCAN+rVV10 single point with band energies, 5 runs (18 atoms, 80 k-points, spin-polarised): from 2.0 min (bands at 61 k-points) to 12 min (bands at 320 k-points) on 16 vCPUs, summing to 32 min.", "BoltzTraP2, band interpolation and Boltzmann transport (18 atoms, 24 bands, 579 irreducible k-points): 8 s on 4 vCPUs (AMD EPYC).", "Together these used 8.4 vCPU-hours."]}}